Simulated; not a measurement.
{"formula": "TlClO4", "space_group": "Pnma", "property": "infrared spectrum", "method": {"name": "r²SCAN, from the harmonic vibrations at Γ and the Born charges", "program": "dft", "known_error": "In our tests of r²SCAN on 200 measured infrared and Raman lines of 41 crystals, half of the frequencies were within 1.6% and nine in ten within 7%, soft ones worst, but no intensity was compared with a measurement."}, "notes": ["By symmetry, the optical modes are 11Ag + 7B1g + 11B2g + 7B3g, seen in Raman spectra alone; 10B1u + 6B2u + 10B3u, seen in infrared spectra alone; and 7Au, seen in neither.", "Only a few kinds of bond are examined in naming a mode's motion, so it may also stretch others.", "The lines are at their harmonic, transverse frequencies. Stability away from Γ wasn't calculated. Intensities are areas, averaged over directions and for a mole of the formula as it's written. A relative one has the largest as 100, and is null where symmetry forbids the line. Brackets give the direction of the field that is absorbed. Only the main shares of the kinetic energy are given.", "The values leave out spin–orbit coupling.", "The remaining notes are on the crystal's structure and ground state.", "The gap in r²SCAN is typically 20 to 30% too narrow, by our tests.", "With spin–orbit coupling a gap in r²SCAN is usually too narrow, so it needn't be nearer the real one than the gap without."], "caution": "Some of these results are doubtful; see the notes after them.", "values": {"infrared_active_lines": 26, "strongest_line_cm-1": 1042, "its_intensity_km_per_mol": 873, "total_intensity_km_per_mol": 2651, "highest_polar_longitudinal_frequency_cm-1": 1174, "lines": [{"frequency_cm-1": 28, "symmetry": "Ag", "relative_intensity": null, "raman_active": true, "kinetic_energy": "Tl 90%"}, {"frequency_cm-1": 29, "symmetry": "Au", "relative_intensity": null, "raman_active": false, "kinetic_energy": "Tl 75%, O 21%"}, {"frequency_cm-1": 30, "symmetry": "B3g", "relative_intensity": null, "raman_active": true, "kinetic_energy": "Tl 93%"}, {"frequency_cm-1": 31, "symmetry": "Ag", "relative_intensity": null, "raman_active": true, "kinetic_energy": "Tl 85%"}, {"frequency_cm-1": 32, "symmetry": "B1g", "relative_intensity": null, "raman_active": true, "kinetic_energy": "Tl 91%"}, {"frequency_cm-1": 36, "symmetry": "B2g", "relative_intensity": null, "raman_active": true, "kinetic_energy": "Tl 87%"}, {"frequency_cm-1": 36, "symmetry": "B3u (∥ a)", "relative_intensity": 0, "raman_active": false, "kinetic_energy": "Tl 77%, O 21%"}, {"frequency_cm-1": 45, "symmetry": "B3u (∥ a)", "relative_intensity": 0, "raman_active": false, "kinetic_energy": "O 62%, Tl 21%, Cl 17%"}, {"frequency_cm-1": 47, "symmetry": "B2u (∥ b)", "relative_intensity": 4, "raman_active": false, "kinetic_energy": "O 58%, Tl 25%, Cl 17%"}, {"frequency_cm-1": 47, "symmetry": "B1u (∥ c)", "relative_intensity": 1, "raman_active": false, "kinetic_energy": "Tl 76%, O 18%"}, {"frequency_cm-1": 48, "symmetry": "Au", "relative_intensity": null, "raman_active": false, "kinetic_energy": "O 58%, Tl 23%, Cl 19%", "motion": "shifts ClO₄ groups"}, {"frequency_cm-1": 55, "symmetry": "B1u (∥ c)", "relative_intensity": 2, "raman_active": false, "kinetic_energy": "Tl 49%, O 36%"}, {"frequency_cm-1": 61, "symmetry": "Ag", "relative_intensity": null, "raman_active": true, "kinetic_energy": "O 72%, Cl 17%"}, {"frequency_cm-1": 65, "symmetry": "B2g", "relative_intensity": null, "raman_active": true, "kinetic_energy": "Tl 92%"}, {"frequency_cm-1": 67, "symmetry": "B3u (∥ a)", "relative_intensity": 3, "raman_active": false, "kinetic_energy": "O 49%, Cl 26%, Tl 25%", "motion": "shifts ClO₄ groups"}, {"frequency_cm-1": 72, "symmetry": "B2g", "relative_intensity": null, "raman_active": true, "kinetic_energy": "O 56%, Cl 27%, Tl 17%", "motion": "shifts ClO₄ groups"}, {"frequency_cm-1": 74, "symmetry": "B3g", "relative_intensity": null, "raman_active": true, "kinetic_energy": "O 71%, Cl 23%", "motion": "shifts ClO₄ groups"}, {"frequency_cm-1": 74, "symmetry": "B1g", "relative_intensity": null, "raman_active": true, "kinetic_energy": "O 65%, Cl 30%", "motion": "shifts ClO₄ groups"}, {"frequency_cm-1": 79, "symmetry": "B1u (∥ c)", "relative_intensity": 2, "raman_active": false, "kinetic_energy": "O 69%, Cl 25%", "motion": "shifts ClO₄ groups"}, {"frequency_cm-1": 82, "symmetry": "B2g", "relative_intensity": null, "raman_active": true, "kinetic_energy": "O 70%, Cl 27%", "motion": "shifts ClO₄ groups"}, {"frequency_cm-1": 82, "symmetry": "Ag", "relative_intensity": null, "raman_active": true, "kinetic_energy": "O 61%, Cl 34%", "motion": "shifts ClO₄ groups"}, {"frequency_cm-1": 89, "symmetry": "Ag", "relative_intensity": null, "raman_active": true, "kinetic_energy": "O 80%", "motion": "turns ClO₄ groups"}, {"frequency_cm-1": 90, "symmetry": "B1g", "relative_intensity": null, "raman_active": true, "kinetic_energy": "O 97%", "motion": "turns ClO₄ groups"}, {"frequency_cm-1": 92, "symmetry": "B2u (∥ b)", "relative_intensity": 2, "raman_active": false, "kinetic_energy": "O 87%", "motion": "turns ClO₄ groups"}, {"frequency_cm-1": 92, "symmetry": "B3g", "relative_intensity": null, "raman_active": true, "kinetic_energy": "O 88%", "motion": "turns ClO₄ groups"}, {"frequency_cm-1": 93, "symmetry": "B3u (∥ a)", "relative_intensity": 2, "raman_active": false, "kinetic_energy": "O 77%"}, {"frequency_cm-1": 95, "symmetry": "Au", "relative_intensity": null, "raman_active": false, "kinetic_energy": "O 89%", "motion": "turns ClO₄ groups"}, {"frequency_cm-1": 97, "symmetry": "B3g", "relative_intensity": null, "raman_active": true, "kinetic_energy": "O 100%", "motion": "turns ClO₄ groups"}, {"frequency_cm-1": 99, "symmetry": "Au", "relative_intensity": null, "raman_active": false, "kinetic_energy": "O 98%", "motion": "turns ClO₄ groups"}, {"frequency_cm-1": 102, "symmetry": "B1g", "relative_intensity": null, "raman_active": true, "kinetic_energy": "O 98%", "motion": "turns ClO₄ groups"}, {"frequency_cm-1": 105, "symmetry": "B2u (∥ b)", "relative_intensity": 0, "raman_active": false, "kinetic_energy": "O 100%", "motion": "turns ClO₄ groups"}, {"frequency_cm-1": 113, "symmetry": "B2g", "relative_intensity": null, "raman_active": true, "kinetic_energy": "O 90%", "motion": "turns ClO₄ groups"}, {"frequency_cm-1": 121, "symmetry": "B1u (∥ c)", "relative_intensity": 0, "raman_active": false, "kinetic_energy": "O 83%, Cl 15%", "motion": "turns ClO₄ groups"}, {"frequency_cm-1": 449, "symmetry": "B3g", "relative_intensity": null, "raman_active": true, "kinetic_energy": "O 100%", "motion": "bends ClO₄ groups"}, {"frequency_cm-1": 449, "symmetry": "Au", "relative_intensity": null, "raman_active": false, "kinetic_energy": "O 100%", "motion": "bends ClO₄ groups"}, {"frequency_cm-1": 449, "symmetry": "Ag", "relative_intensity": null, "raman_active": true, "kinetic_energy": "O 100%", "motion": "bends ClO₄ groups"}, {"frequency_cm-1": 449, "symmetry": "B1u (∥ c)", "relative_intensity": 0, "raman_active": false, "kinetic_energy": "O 100%", "motion": "bends ClO₄ groups"}, {"frequency_cm-1": 449, "symmetry": "B2g", "relative_intensity": null, "raman_active": true, "kinetic_energy": "O 100%", "motion": "bends ClO₄ groups"}, {"frequency_cm-1": 452, "symmetry": "B1g", "relative_intensity": null, "raman_active": true, "kinetic_energy": "O 100%", "motion": "bends ClO₄ groups"}, {"frequency_cm-1": 452, "symmetry": "B2u (∥ b)", "relative_intensity": 0, "raman_active": false, "kinetic_energy": "O 100%", "motion": "bends ClO₄ groups"}, {"frequency_cm-1": 457, "symmetry": "B3u (∥ a)", "relative_intensity": 0, "raman_active": false, "kinetic_energy": "O 100%", "motion": "bends ClO₄ groups"}, {"frequency_cm-1": 606, "symmetry": "B2u (∥ b)", "relative_intensity": 8, "raman_active": false, "kinetic_energy": "O 78%, Cl 22%", "motion": "bends ClO₄ groups"}, {"frequency_cm-1": 607, "symmetry": "Au", "relative_intensity": null, "raman_active": false, "kinetic_energy": "O 78%, Cl 22%", "motion": "bends ClO₄ groups"}, {"frequency_cm-1": 609, "symmetry": "B3u (∥ a)", "relative_intensity": 0, "raman_active": false, "kinetic_energy": "O 78%, Cl 22%", "motion": "bends ClO₄ groups"}, {"frequency_cm-1": 609, "symmetry": "Ag", "relative_intensity": null, "raman_active": true, "kinetic_energy": "O 78%, Cl 22%", "motion": "bends ClO₄ groups"}, {"frequency_cm-1": 610, "symmetry": "B1u (∥ c)", "relative_intensity": 6, "raman_active": false, "kinetic_energy": "O 79%, Cl 21%", "motion": "bends ClO₄ groups"}, {"frequency_cm-1": 610, "symmetry": "B1g", "relative_intensity": null, "raman_active": true, "kinetic_energy": "O 79%, Cl 21%", "motion": "bends ClO₄ groups"}, {"frequency_cm-1": 611, "symmetry": "B3g", "relative_intensity": null, "raman_active": true, "kinetic_energy": "O 79%, Cl 21%", "motion": "bends ClO₄ groups"}, {"frequency_cm-1": 614, "symmetry": "B3u (∥ a)", "relative_intensity": 7, "raman_active": false, "kinetic_energy": "O 79%, Cl 21%", "motion": "bends ClO₄ groups"}, {"frequency_cm-1": 614, "symmetry": "B2g", "relative_intensity": null, "raman_active": true, "kinetic_energy": "O 80%, Cl 20%", "motion": "bends ClO₄ groups"}, {"frequency_cm-1": 616, "symmetry": "Ag", "relative_intensity": null, "raman_active": true, "kinetic_energy": "O 79%, Cl 21%", "motion": "bends ClO₄ groups"}, {"frequency_cm-1": 621, "symmetry": "B2g", "relative_intensity": null, "raman_active": true, "kinetic_energy": "O 81%, Cl 19%", "motion": "bends ClO₄ groups"}, {"frequency_cm-1": 623, "symmetry": "B1u (∥ c)", "relative_intensity": 0, "raman_active": false, "kinetic_energy": "O 82%, Cl 18%", "motion": "bends ClO₄ groups"}, {"frequency_cm-1": 934, "symmetry": "B1u (∥ c)", "relative_intensity": 1, "raman_active": false, "kinetic_energy": "O 99%", "motion": "stretches Cl–O symmetrically"}, {"frequency_cm-1": 934, "symmetry": "B3u (∥ a)", "relative_intensity": 0, "raman_active": false, "kinetic_energy": "O 99%", "motion": "stretches Cl–O symmetrically"}, {"frequency_cm-1": 934, "symmetry": "B2g", "relative_intensity": null, "raman_active": true, "kinetic_energy": "O 99%", "motion": "stretches Cl–O symmetrically"}, {"frequency_cm-1": 935, "symmetry": "Ag", "relative_intensity": null, "raman_active": true, "kinetic_energy": "O 100%", "motion": "stretches Cl–O symmetrically"}, {"frequency_cm-1": 1042, "symmetry": "B2u (∥ b)", "relative_intensity": 100, "raman_active": false, "kinetic_energy": "O 56%, Cl 44%", "motion": "stretches Cl–O antisymmetrically"}, {"frequency_cm-1": 1045, "symmetry": "Au", "relative_intensity": null, "raman_active": false, "kinetic_energy": "O 56%, Cl 44%", "motion": "stretches Cl–O antisymmetrically"}, {"frequency_cm-1": 1048, "symmetry": "B1g", "relative_intensity": null, "raman_active": true, "kinetic_energy": "O 56%, Cl 44%", "motion": "stretches Cl–O antisymmetrically"}, {"frequency_cm-1": 1060, "symmetry": "B3g", "relative_intensity": null, "raman_active": true, "kinetic_energy": "O 56%, Cl 44%", "motion": "stretches Cl–O antisymmetrically"}, {"frequency_cm-1": 1070, "symmetry": "B1u (∥ c)", "relative_intensity": 86, "raman_active": false, "kinetic_energy": "O 56%, Cl 44%", "motion": "stretches Cl–O antisymmetrically"}, {"frequency_cm-1": 1072, "symmetry": "Ag", "relative_intensity": null, "raman_active": true, "kinetic_energy": "O 56%, Cl 44%", "motion": "stretches Cl–O antisymmetrically"}, {"frequency_cm-1": 1075, "symmetry": "B3u (∥ a)", "relative_intensity": 7, "raman_active": false, "kinetic_energy": "O 57%, Cl 43%", "motion": "stretches Cl–O antisymmetrically"}, {"frequency_cm-1": 1092, "symmetry": "B2g", "relative_intensity": null, "raman_active": true, "kinetic_energy": "O 55%, Cl 45%", "motion": "stretches Cl–O antisymmetrically"}, {"frequency_cm-1": 1122, "symmetry": "B3u (∥ a)", "relative_intensity": 69, "raman_active": false, "kinetic_energy": "O 57%, Cl 43%", "motion": "stretches Cl–O antisymmetrically"}, {"frequency_cm-1": 1124, "symmetry": "Ag", "relative_intensity": null, "raman_active": true, "kinetic_energy": "O 57%, Cl 43%", "motion": "stretches Cl–O antisymmetrically"}, {"frequency_cm-1": 1139, "symmetry": "B2g", "relative_intensity": null, "raman_active": true, "kinetic_energy": "O 56%, Cl 44%", "motion": "stretches Cl–O antisymmetrically"}, {"frequency_cm-1": 1169, "symmetry": "B1u (∥ c)", "relative_intensity": 0, "raman_active": false, "kinetic_energy": "O 56%, Cl 44%", "motion": "stretches Cl–O antisymmetrically"}]}, "structure": {"cell": {"a": 9.28, "b": 5.77, "c": 7.476}, "sites": [["Tl", "4c", 0.1782, 0.25, 0.1673], ["Cl", "4c", 0.0723, 0.25, 0.6901], ["O", "4c", 0.192, 0.25, 0.5652], ["O", "4c", 0.4369, 0.25, 0.9041], ["O", "8d", 0.0822, 0.045, 0.8035]], "relaxed_in": "r²SCAN", "starting_structure": "a calculated one from the Materials Cloud three-dimensional crystals database, as copied in the data set Massive Atomic Diversity"}, "ground_state": {"method": "r²SCAN", "program": "dft", "energy_above_hull_meV_per_atom": 104, "magnetic_order": "none"}, "notes_on_the_results": {"notes": ["The second strongest line, at 1070 cm⁻¹, is 86% as strong as the strongest, so a small error could make them change places.", "The Born charges, as means over directions and each element's atoms, are 1.76 for Tl, 3.55 for Cl and −1.33 for O. A line's dipole needn't follow from the mean Born charges, since their principal values run from −2.27 to −0.71 for O.", "The remaining notes are on the crystal's structure and ground state.", "Learned potentials relaxed some other structures of this formula and put them higher, and DFT didn't calculate them, so one may still be lower."]}, "run_times": {"this_property": ["r²SCAN DFPT Γ-point phonons, permittivity and Born charges with their ground state (24 atoms, 24 k-points, further k-points of its own for the field's response): 72 s on 16 vCPUs (Intel Xeon)."]}}